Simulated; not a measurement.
{"formula": "EuMoO4F", "space_group": "P2_1/c", "property": "magnetic ordering temperature, exchange couplings and magnons", "method": {"name": "r²SCAN+U (U = 5.4 eV on Eu) linear response, with a classical Monte Carlo", "program": "The DFT code and UppASD 6.0.2", "known_error": "Our tests had too few crystals with such spins to give its error."}, "notes": ["These values belong to the calculated collinear order, which may well not be the real one, and another order would have others.", "The spins are turned slightly, with all the electrons free to relax, and the energy is mapped on E = −Σ J e·e over pairs of unit vectors, so a positive J favours parallel spins.", "The response is on a k-mesh of 48 points, with 292 empty bands and a smearing of 0.05 eV.", "The Curie–Weiss temperature is much rougher than an ordering temperature, and can have the wrong sign where couplings compete.", "With the same couplings, quantum spins S would have mean-field and Curie–Weiss temperatures (S + 1)/S times as large as these classical ones.", "The model leaves out the spins' dipolar energy, which matters where they order at a few kelvin.", "With a U the couplings and magnons may still be too strong. Classical spins order too low, which can hide that in the temperature.", "The remaining notes are on the crystal's structure and ground state.", "r²SCAN puts Eu's filled 4f levels too high, which narrows the gap of a compound of divalent Eu or closes it, and its volume can be 5% too small. It also binds trivalent Eu too weakly, by about 0.6 eV for each Eu atom beyond its usual error, in our test against measurement.", "Beside the open 4f shell of trivalent Ce, Eu or Yb, the gap in r²SCAN usually opens at the 4f levels, and was 4 to 8 times too narrow in our tests on five oxides.", "r²SCAN can choose the wrong magnetic order, or give one to a crystal that really has none."], "caution": "Some of these results are doubtful; see the notes after them.", "structure": {"cell": {"a": 5.287, "b": 12.452, "c": 6.737, "beta": 112.89}, "sites": [["Eu", "4e", 0.1373, 0.0541, 0.2982], ["Mo", "4e", 0.424, 0.1423, 0.8699], ["O", "4e", 0.2039, 0.0636, 0.9638], ["O", "4e", 0.2673, 0.6558, 0.411], ["O", "4e", 0.3047, 0.2275, 0.2896], ["O", "4e", 0.4969, 0.071, 0.6648], ["F", "4e", 0.0387, 0.5985, 0.9554]], "relaxed_in": "r²SCAN", "starting_structure": "a calculated one from the Materials Project"}, "values": {"curie_temperature_K": null}, "ground_state": {"method": "r²SCAN", "program": "dft", "energy_above_hull_meV_per_atom": 0, "magnetic_order": "ferromagnetic", "kind_of_order_is_decided_in_this_method": false}, "notes_on_the_results": {"notes": ["None of the figures below is given as a value, since its Eu has the moment of the trivalent ion, whose real orbital moment cancels its spin, so that the real crystal may lack the model's spins on Eu.", "In this calculation it is an insulator. Its spins are Eu 6.00 μB, with what they induce around them.", "The chief couplings in meV, each with the first atom's number of such neighbours: Eu–Eu −0.10 (1 at 3.79 Å), −0.04 (1 at 3.94 Å), −0.10 (1 at 3.98 Å), +0.02 (2 at 5.29 Å), +0.02 (2 at 5.93 Å), −0.01 (1 at 6.50 Å).", "All of one atom's couplings add up to: Eu −0.23 meV. The model fades them out between 7 and 14 Å, and each sum is of the faded ones, though the chief couplings are given whole.", "Cooled in UppASD, the model ends in another collinear order, 0.26 meV per spin below this order. In that state the Eu–Eu pairs at 3.79 Å that are parallel in this order have a mean cosine of −1.00, and the Eu–Eu pairs at 3.98 Å that are parallel in this order have a mean cosine of −1.00.", "In a classical Monte Carlo (UppASD) the cooled state orders at 0.60 K, against 1.1 K in mean field. That state isn't the collinear order that was calculated. Couplings from small turns may not hold so far from the calculated order, so they suggest only that turning some spins would lower it. The Curie–Weiss temperature is −0.88 K.", "In our tests this response put near neighbours' couplings up to about 4 meV too far in favour of the order that it started from. With couplings as weak as these, that can decide whether the order is stable, and raise its temperature and its magnons' energies and speeds.", "The remaining notes are on the crystal's structure and ground state.", "Its Eu has a moment of about 6 μB, which marks it as trivalent, or nearly so. The real trivalent ion has no moment in its ground state, since its orbital moment, which is left out here, cancels its spin. r²SCAN also puts its one empty majority-spin 4f level at or just above the Fermi level, which closes any real gap or makes it far too narrow.", "The magnetic order is undecided, since the lowest states are too close to rank with confidence.", "The gap depends on the order: in r²SCAN and on the same k-points, another state, with opposed spins and no net moment, has a gap that is 0.09 eV wider."]}, "run_times": {"this_property": ["r²SCAN+U single point (28 atoms, 40 k-points, spin-polarised, light settings): 18 s on 16 vCPUs (AMD EPYC).", "r²SCAN+U single point with exchange couplings (28 atoms, 48 k-points, spin-polarised): 9.9 min on 16 vCPUs (AMD EPYC).", "UppASD, classical Heisenberg Monte Carlo temperature scan with the model's ground state (4 spins and 226 couplings per cell, supercells of some thousands of spins): 44 s on 16 vCPUs (AMD EPYC).", "Together these used 2.9 vCPU-hours."]}}